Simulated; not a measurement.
{"formula": "Sc3Cr2Mn7", "space_group": "C2", "property": "altermagnetism and spin splitting", "method": {"name": "r²SCAN", "program": "dft", "known_error": "Its classing of a given order agreed with a second analysis for all 137 antiferromagnets in our tests, so it is as sure as the calculated order and structure."}, "notes": ["The remaining notes are on the crystal's structure and ground state.", "r²SCAN puts the magnetic metals Cr, Fe and Co too low in energy beside many of their compounds, so one that has been made can seem unstable, most of all where that element is among its competing phases.", "A non-collinear magnetic order, of which none was calculated, may be lower.", "r²SCAN can give a metal moments that are too large, or that the real one lacks, and can choose the wrong order.", "r²SCAN's large moments on Mn made several metals' volumes over 5% too large in our tests."], "values": {"is_altermagnet": false, "largest_spin_moment_within_a_sphere_μB": 3.55}, "structure": {"cell": {"a": 9.14, "b": 5.245, "c": 8.983, "beta": 109.54}, "sites": [["Sc", "2a", 0, 0, 0], ["Sc", "4c", 0.1439, 0.972, 0.4304], ["Cr", "4c", 0.166, 0.5234, 0.9976], ["Mn", "2b", 0, 0.4943, 0.5], ["Mn", "4c", 0.0791, 0.4559, 0.2431], ["Mn", "4c", 0.1599, 0.2069, 0.749], ["Mn", "4c", 0.1781, 0.7188, 0.7468]], "relaxed_in": "r²SCAN", "starting_structure": "a calculated one from the Alexandria database"}, "ground_state": {"method": "r²SCAN", "program": "dft", "energy_above_hull_meV_per_atom": 72, "magnetic_order": "antiferromagnetic"}, "notes_on_the_results": {"notes": ["In the calculated order, spins are opposed in all of the Cr–Mn3 pairs at 2.49 Å and in all of the Cr–Mn4 pairs at 2.51 Å. An element's sites are numbered as they come in the structure. The real crystal's pattern can be another.", "It isn't an altermagnet, since a translation takes one spin's atoms to the other's, which makes the two spins' bands the same at every k-point. None of the orders that were searched is one.", "The remaining notes are on the crystal's structure and ground state.", "The crystal's relaxation began in space group R-3m with 12 atoms in the primitive cell, and didn't keep that symmetry."]}}